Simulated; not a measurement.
{"subject": "Diffusion of one Mg adatom on bare Ge(100), with buckled dimers (p(2×2))", "series": ["Adatoms on bare Ge(100), with buckled dimers (p(2×2)), in which the adatom changes", "Mg adatoms on bare faces of compounds and semiconductors, in which the substrate changes"], "substrate": "The cell has Ge₅₆H₁₆ and one adatom, in 11.31 × 11.31 Å at 90°, and is 25.2 Å high. The slab was cut from the bulk crystal, with 7 atomic layers and an H-capped back. The lowest 2 layers and their H are held. Its lattice constants are r²SCAN+rVV10's. The p(2×2) buckling stands in for the real face's closely related c(4×2). The clean slab was relaxed in each semilocal method, also from one random shake, after which it distorted by up to 0.13 Å in PBEsol (which lowers the cell by 0.02 eV). Each method keeps its own lowest structure, and the others' began from r²SCAN+rVV10's.", "method": {"r²SCAN+rVV10": "Plane-wave PAW in the DFT code, with a cutoff of 510 eV (the middle of a smooth one), 2 × 2 k-points shifted off Γ, Gaussian smearing of 0.01 eV extrapolated to zero, and a dipole correction. Spin is collinear, with a free moment. Each site and saddle is converged to 0.03 eV/Å on DFT's own forces, and each saddle's DFT curvature along its path is negative or nearly zero, unless a doubt says otherwise. Forces had an SCF tolerance of 1e-6 eV an atom, which is looser than the default. Each energy had the default, and the program's search for lower electronic states.", "rev-vdW-DF2": "Converged in the same way in the same cell, with a cutoff of 510 eV. Its points began at r²SCAN+rVV10's, and it had no search of its own for other sites or paths.", "PBEsol": "Converged in the same way in the same cell, with a cutoff of 510 eV. r²SCAN+rVV10's points didn't give its barriers, so it had a search of its own, from those paths.", "HSE06+D3(BJ)": "Single points on r²SCAN+rVV10's structures, at 510 eV, with the search for lower electronic states. D3 has its published weights, under which its coefficients can jump along a path, so the barriers are HSE06's without it. Only each route's highest saddle was repeated.", "search": "The learned potential PET-MAD-S v1.6.0, corrected to this case's 590 r²SCAN+rVV10 points, proposed the structures. From 19 unlike places it found 35 sites and traced 101 paths between sites. Exchange with the surface's atoms isn't covered. Every energy here is DFT's, but which sites a saddle joins, and the stability of each point in other directions, rest on that corrected potential. One more round let routes stop at minima beneath the surface that lie above the lowest site, and gave no clearly lower route on the corrected potential.", "left_out": "The energies have no zero-point or thermal part, and no spin–orbit coupling. The cell is neutral, and the surface has no defects but those named."}, "known_errors": ["Against 87 measured barriers on flat faces, mostly of metals, r²SCAN+rVV10's median error is 26% (0.08 eV), more often too high than too low, which misses our mark of 20%. Between cases that share an adatom or a substrate and differ by over 0.1 eV, it has the right order in 169 of 186 pairs, with a mean error of 47% of the mean difference. The measurements have errors too, and those of different laboratories sometimes differ severalfold. Only 9 of them aren't on metals (Ge(001), Si(001), TiO2(110), graphene), and there the median error is 31% (0.09 eV), or 26% in PBEsol.", "Against 26 measured adsorption energies of metal atoms, nearly all on metals, r²SCAN+rVV10's median error is 26% (0.53 eV; always guessing the measured median gives 15%), and it binds too strongly in 21. That misses our mark of 10%.", "A harder search from other starts, begun on another potential, was made for 19 random cases of this sort (4 slower ones, on the less symmetric faces above all, had not ended, and may do worse). It changed 1 of 18 barriers by over 0.03 eV (+0.12 eV), and 3 more had a value in only one of the searches. Rearranged structures are only met by chance, and it met one over 0.1 eV below the usual search's lowest in 4 of those cases. In one its lowest site was 0.1 eV (3%) lower.", "Thicker or wider slabs of this sort weren't tried with an adatom."], "meanings": "An adsorption energy is from the clean slab and the free atom, and is negative where the atom binds. A barrier for hopping is the highest saddle on the lowest route that was found from the adatom's lowest site to a copy of it, less that site's energy. A structure counts as rearranged, and not as a site, if an atom of the slab has left its place, or if the adatom lies over 2 Å below where it would touch the slab from above (by covalent radii).", "doubts": ["Some of these results are doubtful; see the notes after them."], "energies_eV": {"barrier for hopping, in any other direction": {"r²SCAN+rVV10": 0.38, "rev-vdW-DF2": 0.435, "HSE06": 0.424}, "adsorption energy": {"r²SCAN+rVV10": -1.928, "rev-vdW-DF2": -1.51, "PBEsol": -1.786, "HSE06+D3(BJ)": -1.763}}, "not_found": ["PBEsol has no barrier for hopping in the easiest direction, as its search ended with no route whose site and highest saddle it had both matched to converged ones.", "The barrier for hopping in the easiest direction isn't given in r²SCAN+rVV10, as that route's top is only a dimer's flip, and DFT's points on the adatom's own move lie higher.", "The barrier for hopping in the easiest direction isn't given in rev-vdW-DF2, as that route's top is only a dimer's flip, and DFT's points on the adatom's own move lie higher.", "The barrier for hopping in the easiest direction isn't given in HSE06, as that route's top is only a dimer's flip, and DFT's points on the adatom's own move lie higher."], "agreement_between_methods": ["The adsorption energy spans 0.418 eV among these 4 methods, or 24% of their mean size.", "They agree on the sign of each energy that more than one of them gives."], "rates_per_second": {"about": "At 25, 100, 250 and 400 °C, for crossing one copy of that saddle from the site that its barrier counts from, by transition-state theory with no tunnelling or recrossing. Every method takes r²SCAN+rVV10's prefactors, which treat the adatom alone, on a held slab, as a quantum harmonic oscillator. The prefactors haven't been checked against measurements, and an error of 0.1 eV in a barrier changes a rate 49-fold at 25 °C and 5.6-fold at 400 °C.", "hopping, in any other direction": {"prefactor": "1.5e12, 1.5e12, 1.5e12, 1.5e12 (from vibrations of 2.0, 2.5 and 8.2 THz at the site, and 4.7 and 6.0 THz across the saddle)", "r²SCAN+rVV10": "5.6e5, 1.1e7, 3.2e8, 2.1e9", "rev-vdW-DF2": "6.6e4, 2.0e6, 9.5e7, 8.1e8", "HSE06": "1.0e5, 2.8e6, 1.2e8, 9.8e8", "fastest_over_slowest": "8.5, 5.5, 3.4, 2.6"}}, "sites_and_saddles_in_r²SCAN+rVV10": {"lowest site": {"nearest_neighbours_A": "1 Ge at 2.59, 1 Ge at 2.67", "height_over_the_clean_slab's_outermost_atom_A": 0.37, "most_displaced_atom_of_the_slab": "Ge, by 0.74 Å", "adatom's_Bader_charge_e": 1.37, "adatom's_Hirshfeld_moment_muB": 0.0, "highest_filled_and_lowest_empty_level_at_the_sampled_k_points_from_the_vacuum_eV": {"r²SCAN+rVV10": [-4.71, -4.24], "HSE06+D3(BJ)": [-4.82, -4.01]}, "atoms_around_the_adatom_A": "Mg 0.00 0.00 0.00; Ge -1.78 1.79 -0.60; Ge 1.85 -1.84 -0.55; Ge 0.11 -2.85 -2.06; Ge -2.90 0.06 -2.00; Ge 2.86 -0.11 -2.06; Ge -0.05 2.90 -2.00; Ge -1.44 -1.41 -3.35; Ge 1.42 1.45 -3.35"}, "saddle of the hop in the easiest direction, whose barrier isn't given": {"energy_over_the_lowest_site_eV": 0.264, "nearest_neighbours_A": "1 Ge at 2.61, 1 Ge at 2.64", "height_over_the_clean_slab's_outermost_atom_A": 0.44, "most_displaced_atom_of_the_slab": "Ge, by 0.98 Å, with its neighbours 1 Ge at 2.54, 1 Ge at 2.56, 1 Ge at 2.70 Å", "adatom's_Bader_charge_e": 1.39, "adatom's_Hirshfeld_moment_muB": 0.0, "highest_filled_and_lowest_empty_level_at_the_sampled_k_points_from_the_vacuum_eV": {"HSE06+D3(BJ)": [-4.59, -4.31]}, "adatom's_rough_share_of_the_motion_along_the_path": 0.0, "atoms_around_the_adatom_A": "Mg 0.00 0.00 0.00; Ge -1.71 1.88 -0.59; Ge 1.92 -1.70 -0.62; Ge -2.77 0.16 -2.06; Ge 0.23 -2.78 -2.11; Ge -0.01 2.85 -2.10; Ge 2.98 -0.02 -2.12; Ge -1.31 -1.33 -3.40; Ge 1.56 1.51 -3.45"}, "saddle of the hop in another direction": {"energy_over_the_lowest_site_eV": 0.38, "nearest_neighbours_A": "1 Ge at 2.68, 1 Ge at 2.71, 1 Ge at 2.73, 1 Ge at 3.08", "height_over_the_clean_slab's_outermost_atom_A": 1.06, "most_displaced_atom_of_the_slab": "Ge, by 0.28 Å", "adatom's_Bader_charge_e": 1.28, "adatom's_Hirshfeld_moment_muB": 0.05, "highest_filled_and_lowest_empty_level_at_the_sampled_k_points_from_the_vacuum_eV": {"r²SCAN+rVV10": [-4.36, -4.08], "HSE06+D3(BJ)": [-4.34, -3.94]}, "adatom's_rough_share_of_the_motion_along_the_path": 0.65, "atoms_around_the_adatom_A": "Mg 0.00 0.00 0.00; Ge -2.29 -0.65 -1.24; Ge 0.65 2.03 -1.67; Ge 2.46 0.22 -1.16; Ge -0.54 -2.39 -1.88; Ge -1.29 1.08 -2.81; Ge 1.53 -1.48 -2.77"}, "other site 1": {"energy_over_the_lowest_site_eV": 0.076, "nearest_neighbours_A": "1 Ge at 2.63, 1 Ge at 2.64", "height_over_the_clean_slab's_outermost_atom_A": 0.38, "most_displaced_atom_of_the_slab": "Ge, by 1.01 Å, with its neighbours 2 Ge at 2.54, 1 Ge at 2.71 Å", "adatom's_Bader_charge_e": 1.39, "adatom's_Hirshfeld_moment_muB": 0.0, "highest_filled_and_lowest_empty_level_at_the_sampled_k_points_from_the_vacuum_eV": {"r²SCAN+rVV10": [-4.49, -4.15]}, "atoms_around_the_adatom_A": "Mg 0.00 0.00 0.00; Ge -1.83 1.84 -0.47; Ge 1.84 -1.83 -0.47; Ge 0.15 -2.77 -2.05; Ge 2.77 -0.14 -2.05; Ge -2.79 0.16 -2.05; Ge -0.16 2.80 -2.05; Ge -1.43 -1.41 -3.39; Ge 1.41 1.43 -3.38"}, "other site 2": {"energy_over_the_lowest_site_eV": 0.23, "nearest_neighbours_A": "1 Ge at 2.57, 1 Ge at 2.62, 1 Ge at 3.00", "height_over_the_clean_slab's_outermost_atom_A": 1.23, "most_displaced_atom_of_the_slab": "Ge, by 0.94 Å, with its neighbours 2 Ge at 2.52, 1 Ge at 2.53 Å", "adatom's_Bader_charge_e": 1.2, "adatom's_Hirshfeld_moment_muB": 0.0, "highest_filled_and_lowest_empty_level_at_the_sampled_k_points_from_the_vacuum_eV": {"r²SCAN+rVV10": [-4.5, -3.81]}, "atoms_around_the_adatom_A": "Mg 0.00 0.00 0.00; Ge 1.93 0.81 -1.49; Ge -1.02 -1.82 -1.59; Ge 0.12 -0.07 -3.00; Ge 0.80 -3.44 -2.09; Ge 3.84 -0.95 -1.17"}}, "in_the_other_searches": {"PBEsol": {"lowest site": {"nearest_neighbours_A": "1 Ge at 2.62, 1 Ge at 2.77, 4 Ge at 3.01, 1 Ge at 3.03, 1 Ge at 3.04", "size_of_the_adatom's_moment_muB": 0.0}}}, "clean_surface": {"band_edges_on_a_Γ_centred_2x2_mesh_from_the_vacuum_eV": {"r²SCAN+rVV10": [-4.95, -4.65], "HSE06+D3(BJ)": [-5.05, -4.41]}, "the_same_at_the_k_points_of_the_adatom's_runs,_which_can_miss_the_edges": {"r²SCAN+rVV10": [-5.0, -4.58], "HSE06+D3(BJ)": [-5.1, -4.34]}}, "free_atom": {"moment_muB": {"r²SCAN+rVV10": 0.0, "rev-vdW-DF2": 0.0, "PBEsol": 0.0, "HSE06+D3(BJ)": 0.0}}, "notes_on_the_results": {"doubts": ["The search in r²SCAN+rVV10 ended with a site or path that DFT hadn't converged and that might change a barrier.", "The search in PBEsol stopped at its limit of paths or time, with rival routes untraced, so a barrier may be too high.", "At the other site 2 an atom far from the adatom has moved by 0.9 Å, so its energy probably depends on the cell's size.", "In r²SCAN+rVV10 the saddle of the hop in the easiest direction has partly filled or nearly touching levels, so the energy and moment there may depend on the cell and the k-mesh, and no polaron was sought."]}, "run_times": ["r²SCAN+rVV10 relaxation of a clean slab (72 atoms): 146 s on 16 vCPUs (AMD EPYC).", "search for sites and paths on the learned potential PET-MAD-S v1.6.0 (73 atoms): 469 s on 8 vCPUs (Intel Xeon).", "r²SCAN+rVV10 single points that steer the search in the DFT code, 125 runs (73 atoms): 10 to 33 s each on one H100.", "search for sites and paths on the learned potential PET-MAD-S v1.6.0, corrected to the DFT points so far, 20 runs (73 atoms): 1,904 to 7,148 s each on 16 vCPUs (AMD EPYC, Intel Xeon).", "r²SCAN+rVV10 points that settle a minimum, and its search for lower states, in the DFT code, 8 runs (73 atoms): 33 to 63 s each on one H100.", "r²SCAN+rVV10 points that settle a saddle, and its search for lower states, in the DFT code, 37 runs (73 atoms): 36 to 274 s each on one H100.", "r²SCAN+rVV10 single point of a clean slab, with the search for lower states, in the DFT code (72 atoms): 133 s on 16 vCPUs (AMD EPYC).", "r²SCAN+rVV10 states of a free atom in the DFT code (1 atoms): 47 s on 8 vCPUs (AMD EPYC).", "r²SCAN+rVV10 single point of a clean slab, for its band edges, in the DFT code (72 atoms): 8 s on one H100.", "r²SCAN+rVV10 single points for the adatom's vibrations in the DFT code, 2 runs (73 atoms): 20 to 29 s each on one H100.", "rev-vdW-DF2 relaxation of a clean slab, 2 runs (72 atoms): 37 to 147 s each on 16 vCPUs (AMD EPYC).", "rev-vdW-DF2 single point of a clean slab, with the search for lower states, in the DFT code (72 atoms): 95 s on 16 vCPUs (AMD EPYC).", "rev-vdW-DF2 states of a free atom in the DFT code (1 atoms): 17 s on 8 vCPUs (AMD EPYC).", "rev-vdW-DF2 points that settle a saddle, and its search for lower states, in the DFT code, 5 runs (73 atoms): 39 to 161 s each on one H100.", "rev-vdW-DF2 points that settle a minimum, and its search for lower states, in the DFT code, 4 runs (73 atoms): 30 to 38 s each on one H100.", "PBEsol relaxation of a clean slab, 2 runs (72 atoms): 24 to 127 s each on 16 vCPUs (AMD EPYC).", "PBEsol single point of a clean slab, with the search for lower states, in the DFT code (72 atoms): 81 s on 16 vCPUs (AMD EPYC).", "PBEsol states of a free atom in the DFT code (1 atoms): 8 s on 8 vCPUs (AMD EPYC).", "PBEsol points that settle a saddle, and its search for lower states, in the DFT code, 5 runs (73 atoms): 34 to 64 s each on one H100.", "PBEsol points that settle a minimum, and its search for lower states, in the DFT code, 3 runs (73 atoms): 26 to 54 s each on one H100.", "PBEsol single points that steer the search in the DFT code, 12 runs (73 atoms): 10 to 20 s each on one H100.", "HSE06+D3(BJ) single point of a clean slab, with the search for lower states, in the DFT code (72 atoms): 41 s on one H200.", "HSE06+D3(BJ) states of a free atom in the DFT code (1 atoms): 50 s on 8 vCPUs (AMD EPYC 9755).", "HSE06+D3(BJ) single point of a clean slab, for its band edges, in the DFT code (72 atoms): 12 s on one H200.", "HSE06+D3(BJ) single points, with the search for lower states, in the DFT code (73 atoms): 179 s on one H100."]}